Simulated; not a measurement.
{"formula": "Sc6CuZn5", "space_group": "Cmmm", "property": "plasma frequency and Fermi velocity", "method": {"name": "r²SCAN", "program": "The DFT code and BoltzTraP2 26.3.1", "known_error": "In our tests on 28 metals, its plasma frequencies missed the measured ones by 13% in the median and were mostly too high, most of all in the magnets Fe and FeSn, at 1.7 and 2.6 times the measured."}, "notes": ["BoltzTraP2 interpolated the bands from 7476 irreducible k-points. The sums over the Fermi surface are at 300 K, without spin–orbit coupling. The plasma frequency is Drude's, unscreened. All electrons are taken to have one mean free path λ, which isn't calculated. Correlations that make electrons heavier are left out."], "values": {"plasma_frequency_eV": 4.38, "rms_fermi_velocity_1e5_m_per_s": 4.29, "resistivity_times_mean_free_path_1e-16_ohm_m2": 11.4, "lowest_plasma_frequency_eV": 4.2, "highest_plasma_frequency_eV": 4.56, "resistivity_times_mean_free_path_along_best_axis_1e-16_ohm_m2": 10.5, "resistivity_times_mean_free_path_along_worst_axis_1e-16_ohm_m2": 12.3}, "structure": {"cell": {"a": 4.69, "b": 14.061, "c": 6.632}, "sites": [["Sc", "4k", 0, 0, 0.2448], ["Sc", "8n", 0, 0.3356, 0.2472], ["Cu", "2b", 0.5, 0, 0], ["Zn", "2c", 0.5, 0, 0.5], ["Zn", "4i", 0, 0.1689, 0], ["Zn", "4j", 0, 0.1681, 0.5]], "relaxed_in": "r²SCAN", "starting_structure": "a calculated one from the Alexandria database"}, "ground_state": {"method": "r²SCAN", "program": "dft", "energy_above_hull_meV_per_atom": 4, "magnetic_order": "none"}, "notes_on_the_results": {"notes": ["The plasma frequency is 4.56 eV along a, 4.38 along b and 4.20 along c, with a root mean square of 4.38. On their own k-mesh, these sums have 0.73 states per eV and atom at the Fermi level.", "The resistivity times λ is 10.5 × 10⁻¹⁶ Ω m² along a, 11.5 along b and 12.3 along c, with a harmonic mean of 11.4."]}, "run_times": {"this_property": ["r²SCAN single point with band energies, 16 runs (12 atoms, 192 k-points): from 9 s (bands at 70 k-points) to 48 s (bands at 1,496 k-points) on 16 vCPUs (AMD EPYC), summing to 8.1 min.", "BoltzTraP2, band interpolation and Boltzmann transport, 5 runs (12 atoms): from 4 s (8 bands, 70 irreducible k-points) to 45 s (8 bands, 2,800 irreducible k-points) on 4 vCPUs (AMD EPYC), summing to 70 s.", "BoltzTraP2, band interpolation and Boltzmann transport (12 atoms, 8 bands, 7,476 irreducible k-points): 6.8 min on 32 vCPUs (AMD EPYC).", "Together these used 5.8 vCPU-hours."]}}